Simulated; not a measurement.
{"formula": "TlNb(PO4)2", "space_group": "C2/m", "property": "effective masses", "method": {"name": "r²SCAN without spin–orbit coupling or phonons, as the bare bands' conductivity masses, averaged over each edge's carriers at 300 K", "program": "The DFT code and BoltzTraP2 26.3.1", "known_error": "We have no test on bands as narrow as its holes', whose masses depend strongly on the functional, and whose real carriers often hop as small polarons, while in our tests the electrons' masses of 12 semiconductors were 8% off HSE06's."}, "notes": ["A carrier's mass is the harmonic mean over directions.", "The distance to the next band is the least at one k-point, among the states within 0.1 eV of the edge.", "Coordinates of k are in the reciprocal axes of the conventional cell.", "The remaining notes are on the crystal's structure and ground state.", "The gap in r²SCAN is typically 20 to 30% too narrow, by our tests."], "structure": {"cell": {"a": 8.639, "b": 5.251, "c": 8.342, "beta": 93}, "sites": [["Tl", "2a", 0, 0, 0], ["Nb", "2c", 0, 0, 0.5], ["P", "4i", 0.3568, 0, 0.7049], ["O", "4i", 0.2139, 0, 0.5823], ["O", "4i", 0.316, 0, 0.8748], ["O", "8j", 0.0458, 0.2636, 0.3402]], "relaxed_in": "r²SCAN", "starting_structure": "a calculated one from the Open Quantum Materials Database"}, "values": {"electron_mass_mₑ": 1.7, "electron_masses_by_direction_mₑ": {"along b": 0.72, "at 11° from a": 4.0, "at 11° from the normal to the ab plane": 7.6}, "electron_density_of_states_mass_mₑ": 2.4, "effective_density_of_conduction_states_at_300_K_per_cm3": 9.5e+19, "conduction_bottom_at": "zone-boundary point k = (0, 0, 0.5)", "distance_to_the_next_conduction_band_eV": 0.12, "hole_mass_mₑ": 4.9, "hole_masses_by_direction_mₑ": {"at 12° from [10−1]": 3.1, "along b": 5.6, "at 14° from [101]": 8.9}, "hole_density_of_states_mass_mₑ": 9.1, "effective_density_of_valence_states_at_300_K_per_cm3": 6.9e+20, "valence_top_at": "zone-boundary point k = (1, 0, −0.5)", "distance_to_the_next_valence_band_eV": 0.14}, "ground_state": {"method": "r²SCAN", "program": "dft", "energy_above_hull_meV_per_atom": 0, "magnetic_order": "none"}, "run_times": {"this_property": ["r²SCAN single point with band energies (12 atoms, 48 k-points, bands at 82 k-points): 23 s on 4 vCPUs (Intel Xeon).", "r²SCAN single point with band energies, 4 runs (12 atoms, 48 k-points): from 9 s (bands at 295 k-points) to 18 s (bands at 320 k-points) on 16 vCPUs (Intel Xeon), summing to 53 s.", "BoltzTraP2, band interpolation and Boltzmann transport (12 atoms, 6 bands, 594 irreducible k-points): 9 s on 4 vCPUs (AMD EPYC).", "Together these used 16 vCPU-minutes."]}}